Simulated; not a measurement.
{"material": "amorphous SiO₂/largely crystalline HfO₂ with an oxide layer of Sc", "family": "dipole layers between amorphous silica and largely crystalline hafnia", "design": {"dopant": "Sc", "codopant": null, "share": 50}, "added_cations_1e14_per_cm2": {"Sc": 7.26}, "method": "Learned potentials made this structure. NEP89 quenched the two films, and PET-MAD relaxed them, and then, with every mass set to 25 u, melted the middle of the stack at 5000 K, held it at 3200 K for 4.5 ps, cooled it to 1400 K in 9 ps and then to 100 K, and relaxed it. r²SCAN at 500 eV (PAW, Γ point, dipole correction) then relaxed it for up to 12 steps, towards 0.12 eV/Å. Atoms tagged 0 stayed where the potentials put them, and those tagged 2 moved as one body. The undoped stacks' and crystalline oxides' values were calculated beforehand in the DFT code, with the same PAW files. A threshold shift is the vacuum step of a blank, which is the same stack with a layer of HfO₂, less this stack's.", "check_against_measurements": "This method missed its check: for six elements, differences between mean shifts were 0.32 V off, where 0.25 was allowed and predicting no change gives 0.44. That supports a large change's direction, and not its size. The other quantities are unchecked. Measured with Sc alone, in other stacks: −0.05 V for a whole film of its oxide, with fixed charge taken out (Adachi et al., ECS Transactions 11(4), 157, 2007).", "limits": "There is no silicon channel, gate metal or fixed charge, and the layer was put at the interface by hand. The potentials have no explicit long-range electrostatics. PET-MAD's energies favour large dipoles more than r²SCAN's do, so it probably exaggerates differences between layers. The slab's free faces can set its gap. The melt's height is fixed by an assumed volume for each oxide, which the added thickness mostly repeats.", "note": "This is one small glass. Its step scatters from glass to glass by 0.6 to 1.2 V, depending on the layer, so only the mean of many is a prediction. A state's shares are as the DFT code divides it among the atoms, and another division would give other shares.", "zero_of_the_shifts": "The blank only adds HfO₂ to HfO₂, which should shift nothing, yet its vacuum step lies 0.26 ± 0.05 V from that of the stack with no layer, for an unknown cause. So the zero of these shifts is unsure by about that much, and those from the blank were mostly more negative than the measured ones. This layer's mean shift is negative from the blank and positive from the stack with no layer, so the calculation doesn't show which way it moves a threshold.", "threshold_shift_of_all_cells_V": {"mean": -0.062, "standard_error": 0.065, "cells": 127, "mean_from_the_stack_with_no_layer": 0.209}, "r2SCAN": {"vacuum_step_hafnia_less_silica_eV": -0.966, "slab_gap_eV": 4.448, "highest_filled_state_shares": {"O": 0.96, "Si": 0.0, "Hf": 0.04, "Sc": 0.0}, "lowest_empty_state_shares": {"O": 0.29, "Si": 0.0, "Hf": 0.22, "Sc": 0.48}, "threshold_shift_V": -0.002, "largest_force_left_eV_per_angstrom": 0.093, "dopants": {"Sc": {"effective_coordination_number": 4.55, "oxygen_bond_angstrom": 2.056, "share_of_its_oxygens_on_Si": 0.56, "share_of_its_oxygens_on_Hf": 0.44}}, "Si_O_Si_bridges": 41, "oxygens_on_one_Si": 14, "O_O_bonds": 0}, "structure_from_the_learned_potentials": {"cell_angstrom": [10.5, 10.5, 29.0], "elements": "O O O Si O O Si O O Si Si Si O O Si Si O Si O Si O Si Si Si O O Si O Si O O O Si Si O O Si O O Si O O Si O O O O O O O O O O Si O Si Si O O Si O O O O O O O O Si O O O O Hf Hf O O O O O O O O Hf Hf O O Hf O O O Hf O O O O Hf Hf O O O O Hf O Hf O O O Hf O Hf Hf O O O O O Hf Hf Hf O O O Hf Hf O O Hf O Hf O O O Hf O Hf O O O O Hf O Hf O O Sc O Sc O O O O O Sc Sc Sc O O O Sc O Sc O Sc", "tags": "01101111001111000100001000001101110101111011110100001100111001111000101021211221222121121211111111222211122221221211122112212211122222112112221111111111111111111111", "positions_angstrom": [[9.99, 1.163, 5.509], [9.367, 2.684, 12.069], [4.348, 5.018, 13.224], [6.334, 0.602, 7.299], [10.229, 8.317, 9.478], [0.545, 7.064, 13.606], [9.367, 4.031, 11.217], [0.602, 9.836, 11.525], [8.33, 4.993, 8.001], [7.31, 4.896, 9.265], [0.885, 3.138, 9.001], [5.837, 7.597, 9.821], [8.758, 10.218, 10.71], [1.81, 4.749, 13.564], [10.016, 8.405, 7.889], [2.273, 7.023, 7.119], [2.165, 5.665, 6.221], [9.52, 6.755, 12.993], [5.89, 4.426, 8.585], [10.462, 2.546, 6.298], [2.137, 4.033, 8.29], [7.879, 7.685, 6.075], [4.741, 0.016, 15.505], [8.198, 4.75, 6.384], [9.816, 9.944, 7.388], [5.176, 10.099, 6.747], [4.969, 8.501, 6.969], [7.59, 0.715, 6.28], [4.903, 4.047, 14.491], [6.984, 6.464, 9.664], [8.616, 7.689, 7.513], [6.62, 0.958, 11.328], [1.32, 5.957, 14.55], [9.827, 9.008, 10.86], [2.608, 6.528, 8.644], [7.888, 4.104, 10.507], [9.007, 10.452, 6.064], [3.007, 0.46, 11.267], [3.201, 3.28, 11.659], [7.122, 10.344, 10.317], [1.512, 2.059, 10.027], [3.49, 7.952, 6.524], [2.989, 4.729, 12.393], [9.277, 7.936, 11.908], [10.444, 4.069, 9.963], [10.21, 9.036, 19.697], [8.546, 9.016, 5.312], [8.589, 6.852, 14.274], [6.987, 0.029, 8.664], [0.841, 7.789, 7.168], [8.214, 6.169, 5.542], [1.482, 3.083, 5.937], [2.486, 5.79, 11.26], [2.322, 1.936, 11.425], [6.249, 7.796, 6.231], [5.566, 3.624, 7.186], [3.036, 6.891, 10.183], [6.241, 3.275, 14.053], [2.697, 8.959, 12.979], [2.477, 4.132, 6.705], [10.492, 2.224, 7.881], [3.099, 0.09, 15.358], [6.497, 8.856, 10.591], [5.225, 5.213, 15.643], [5.106, 8.909, 15.858], [5.664, 2.043, 7.499], [4.088, 3.887, 6.558], [4.992, 8.235, 8.558], [2.284, 9.525, 11.564], [6.736, 4.058, 6.138], [2.471, 8.401, 10.421], [9.41, 3.754, 5.954], [3.568, 0.296, 21.674], [8.956, 0.223, 19.575], [2.156, 5.552, 22.159], [10.294, 7.144, 18.01], [5.169, 7.077, 17.629], [8.777, 2.054, 23.639], [8.779, 9.05, 23.64], [2.439, 5.604, 20.033], [1.041, 0.303, 21.874], [6.292, 3.804, 21.874], [0.719, 9.053, 23.686], [6.475, 5.509, 17.997], [10.072, 0.302, 23.266], [8.578, 0.965, 14.181], [2.397, 7.315, 18.034], [2.157, 9.052, 22.16], [10.405, 3.956, 18.018], [8.778, 5.554, 23.641], [10.199, 0.294, 17.827], [9.02, 3.73, 19.572], [7.608, 2.079, 20.029], [2.409, 3.845, 18.117], [7.637, 5.412, 19.755], [7.484, 0.216, 18.182], [3.858, 7.354, 19.463], [6.415, 1.974, 18.234], [8.82, 7.297, 21.682], [3.527, 9.05, 23.632], [8.82, 0.298, 21.683], [0.718, 2.053, 23.687], [1.012, 9.019, 18.172], [2.452, 9.013, 20.017], [1.135, 5.581, 18.496], [6.293, 0.305, 21.874], [3.567, 3.8, 21.676], [1.039, 3.802, 21.871], [4.82, 7.302, 23.261], [10.192, 5.525, 19.933], [7.408, 9.054, 22.167], [2.155, 2.054, 22.159], [7.745, 9.024, 20.112], [5.966, 2.053, 23.688], [4.922, 5.615, 19.636], [2.249, 0.281, 18.071], [10.18, 2.015, 19.696], [4.82, 0.302, 23.26], [10.072, 3.802, 23.265], [1.085, 2.062, 18.213], [0.53, 0.091, 14.359], [1.042, 7.302, 21.873], [6.293, 7.304, 21.876], [3.871, 3.804, 19.507], [4.82, 3.802, 23.26], [5.967, 5.552, 23.688], [5.352, 0.679, 16.905], [6.451, 9.059, 17.527], [4.886, 1.862, 19.563], [7.407, 2.054, 22.166], [3.525, 2.051, 23.63], [3.527, 5.554, 23.631], [0.72, 5.551, 23.686], [10.072, 7.302, 23.265], [8.065, 9.098, 16.163], [8.963, 7.312, 19.603], [3.569, 7.298, 21.675], [4.903, 9.21, 19.073], [8.112, 5.427, 16.669], [8.817, 3.801, 21.683], [7.408, 5.553, 22.168], [5.967, 9.055, 23.687], [3.606, 0.257, 19.581], [4.609, 6.874, 10.582], [8.048, 3.118, 17.744], [9.008, 7.265, 16.2], [0.372, 8.805, 16.21], [4.386, 6.954, 15.782], [2.514, 6.91, 15.146], [2.398, 2.051, 19.99], [7.612, 7.451, 18.06], [9.546, 5.338, 12.183], [0.62, 2.282, 16.15], [9.551, 10.48, 15.803], [2.079, 1.856, 14.79], [10.028, 0.973, 12.764], [5.42, 3.766, 18.032], [0.324, 5.429, 15.726], [1.426, 1.874, 12.788], [6.804, 1.546, 13.273], [5.488, 0.47, 14.195], [1.757, 9.054, 14.67], [3.676, 3.034, 14.9], [9.411, 3.958, 16.298]]}, "structure_after_r2SCAN": {"cell_angstrom": [10.5, 10.5, 29.0], "elements": "O O O Si O O Si O O Si Si Si O O Si Si O Si O Si O Si Si Si O O Si O Si O O O Si Si O O Si O O Si O O Si O O O O O O O O O O Si O Si Si O O Si O O O O O O O O Si O O O O Hf Hf O O O O O O O O Hf Hf O O Hf O O O Hf O O O O Hf Hf O O O O Hf O Hf O O O Hf O Hf Hf O O O O O Hf Hf Hf O O O Hf Hf O O Hf O Hf O O O Hf O Hf O O O O Hf O Hf O O Sc O Sc O O O O O Sc Sc Sc O O O Sc O Sc O Sc", "tags": "01101111001111000100001000001101110101111011110100001100111001111000101021211221222121121211111111222211122221221211122112212211122222112112221111111111111111111111", "positions_angstrom": [[9.99, 1.163, 5.509], [9.332, 2.694, 12.076], [4.103, 5.013, 13.319], [6.334, 0.602, 7.299], [10.18, 8.265, 9.474], [0.301, 6.9, 13.594], [9.338, 3.968, 11.133], [0.598, 9.815, 11.406], [8.33, 4.993, 8.001], [7.31, 4.896, 9.265], [0.918, 3.093, 8.98], [5.827, 7.583, 9.823], [8.742, 10.234, 10.708], [1.557, 4.603, 13.394], [10.016, 8.405, 7.889], [2.273, 7.023, 7.119], [2.165, 5.665, 6.221], [9.337, 6.669, 12.843], [5.89, 4.426, 8.585], [10.462, 2.546, 6.298], [2.137, 4.033, 8.29], [7.879, 7.685, 6.075], [4.441, -0.305, 15.162], [8.198, 4.75, 6.384], [9.816, 9.944, 7.388], [5.176, 10.099, 6.747], [4.969, 8.501, 6.969], [7.59, 0.715, 6.28], [4.684, 3.796, 14.388], [6.982, 6.45, 9.691], [8.616, 7.689, 7.513], [6.541, 0.96, 11.208], [1.072, 5.728, 14.471], [9.8, 8.996, 10.831], [2.608, 6.528, 8.644], [7.863, 3.992, 10.432], [9.007, 10.452, 6.064], [3.016, 0.4, 11.31], [3.123, 3.232, 11.648], [7.104, 10.32, 10.281], [1.565, 1.977, 9.952], [3.49, 7.952, 6.524], [2.814, 4.677, 12.344], [9.207, 7.99, 11.913], [10.463, 3.984, 9.938], [9.771, 8.618, 19.391], [8.546, 9.016, 5.312], [8.264, 6.567, 13.994], [6.987, 0.029, 8.664], [0.841, 7.789, 7.168], [8.214, 6.169, 5.542], [1.482, 3.083, 5.937], [2.44, 5.792, 11.227], [2.28, 1.856, 11.399], [6.249, 7.796, 6.231], [5.566, 3.624, 7.186], [3.029, 6.891, 10.169], [6.007, 3.112, 13.832], [2.578, 8.727, 12.864], [2.477, 4.132, 6.705], [10.492, 2.224, 7.881], [2.81, -0.179, 15.09], [6.509, 8.834, 10.588], [5.095, 4.87, 15.573], [4.845, 8.596, 15.402], [5.664, 2.043, 7.499], [4.088, 3.887, 6.558], [4.992, 8.235, 8.558], [2.258, 9.464, 11.508], [6.736, 4.058, 6.138], [2.49, 8.419, 10.304], [9.41, 3.754, 5.954], [3.141, -0.146, 21.296], [8.549, -0.196, 19.235], [1.728, 5.111, 21.781], [9.86, 6.77, 17.69], [4.726, 6.781, 17.166], [8.349, 1.612, 23.261], [8.351, 8.608, 23.262], [2.037, 5.136, 19.644], [0.613, -0.138, 21.496], [5.864, 3.363, 21.496], [0.291, 8.612, 23.308], [5.988, 5.161, 17.54], [9.645, -0.139, 22.888], [8.352, 0.84, 14.019], [1.92, 6.907, 17.735], [1.729, 8.611, 21.782], [10.009, 3.498, 17.714], [8.35, 5.113, 23.263], [9.805, -0.082, 17.538], [8.583, 3.332, 19.205], [7.179, 1.681, 19.669], [2.023, 3.401, 17.734], [7.218, 4.995, 19.382], [7.081, -0.194, 17.871], [3.432, 6.961, 19.06], [6.026, 1.569, 17.91], [8.392, 6.856, 21.304], [3.099, 8.609, 23.254], [8.393, -0.143, 21.305], [0.291, 1.612, 23.309], [0.61, 8.6, 17.911], [2.026, 8.609, 19.652], [0.711, 5.157, 18.099], [5.865, -0.136, 21.496], [3.14, 3.358, 21.298], [0.612, 3.361, 21.493], [4.393, 6.861, 22.883], [9.78, 5.107, 19.556], [6.981, 8.612, 21.789], [1.727, 1.612, 21.781], [7.289, 8.57, 19.719], [5.539, 1.612, 23.309], [4.51, 5.251, 19.172], [1.844, -0.137, 17.711], [9.743, 1.604, 19.407], [4.392, -0.14, 22.882], [9.645, 3.361, 22.887], [0.659, 1.644, 17.944], [0.252, -0.202, 14.108], [0.614, 6.86, 21.495], [5.866, 6.863, 21.498], [3.459, 3.404, 19.13], [4.393, 3.361, 22.882], [5.539, 5.111, 23.31], [4.992, 0.291, 16.592], [6.068, 8.679, 17.195], [4.457, 1.446, 19.209], [6.979, 1.612, 21.788], [3.098, 1.609, 23.252], [3.1, 5.112, 23.253], [0.292, 5.11, 23.308], [9.645, 6.86, 22.887], [7.735, 8.758, 15.872], [8.508, 6.858, 19.241], [3.142, 6.857, 21.296], [4.479, 8.807, 18.714], [7.826, 5.008, 16.368], [8.39, 3.36, 21.305], [6.98, 5.112, 21.79], [5.539, 8.614, 23.309], [3.205, -0.151, 19.21], [4.598, 6.87, 10.595], [7.696, 2.613, 17.323], [8.638, 6.905, 15.947], [0.024, 8.468, 15.928], [4.243, 6.649, 15.176], [2.304, 6.66, 15.002], [1.969, 1.627, 19.628], [7.177, 7.025, 17.657], [9.499, 5.371, 11.912], [0.26, 1.906, 15.856], [9.239, 10.142, 15.545], [1.842, 1.599, 14.663], [9.851, 0.885, 12.631], [5.054, 3.346, 17.724], [0.13, 5.105, 15.626], [1.296, 1.744, 12.686], [6.578, 1.368, 13.152], [5.179, 0.263, 13.891], [1.457, 8.775, 14.483], [3.448, 2.813, 14.726], [9.022, 3.492, 15.992]]}, "run_times": ["melt and quench of 2 cells with the learned potential PET-MAD, 64 runs (164 atoms): 3,988 to 5,623 s each on 4 vCPUs (AMD EPYC).", "r²SCAN relaxation, 127 runs (164 atoms): 100 to 1,087 s each on 16 vCPUs (AMD EPYC, Intel Xeon).", "HSE06 single point, 4 runs (164 atoms): 388 to 533 s each on 16 vCPUs (AMD EPYC)."]}